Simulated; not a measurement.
{"formula": "FePO4", "space_group": "Pna2_1", "property": "band gap", "method": {"name": "HSE06, without phonons or spin–orbit coupling", "program": "dft", "known_error": "In our tests on 44 magnetic insulators of 3d metals, HSE06 missed the measured gap, mostly an edge of absorption, by 0.7 eV on average, and was usually too wide."}, "notes": ["Excitations within a partly filled d shell can absorb light far below this gap.", "Coordinates of k are in the reciprocal axes of the conventional cell.", "The remaining notes are on the crystal's structure and ground state.", "r²SCAN+U can choose the wrong magnetic order, or give one to a crystal that really has none."], "caution": "The crystal's structure or ground state is in some doubt; see the notes after the results.", "structure": {"cell": {"a": 10.32, "b": 5.142, "c": 7.138}, "sites": [["Fe", "4a", 0.1534, 0.188, 0], ["P", "4a", 0.0947, 0.686, 0.2493], ["O", "4a", 0.0477, 0.2571, 0.7935], ["O", "4a", 0.1118, 0.3956, 0.2054], ["O", "4a", 0.1365, 0.8421, 0.0764], ["O", "4a", 0.177, 0.7568, 0.4211]], "relaxed_in": "r²SCAN+U (U = 2.5 eV on Fe)", "starting_structure": "a calculated one from the Alexandria database"}, "values": {"band_gap_eV": 4.38, "gap_type": "direct", "valence_top_at": "zone-boundary point k = (0, 0.5, 0)", "conduction_bottom_at": "zone-boundary point k = (0, 0.5, 0)", "least_direct_gap_eV": 4.38, "sizes_of_the_largest_moments_within_atomic_spheres_μB": {"Fe": 3.89, "O": 0.12}}, "measured": ["Measured on FePO4 (Pnma): ordered moment 4.15 μB (for Fe, at 2 K, by neutron diffraction, on a powder)."], "ground_state": {"method": "r²SCAN+U", "program": "dft", "energy_above_hull_meV_per_atom": 27, "band_gap_eV": 3.19, "magnetic_order": "antiferromagnetic"}, "notes_on_the_results": {"notes": ["The remaining notes are on the crystal's structure and ground state.", "The crystal lies 27 meV per atom above another structure of this formula, one from the Materials Project in space group P-1.", "Another structure of this formula, a measured one (COD 1518115) in space group P3_121, lies 10 meV per atom below the crystal."]}, "run_times": {"this_property": ["HSE06 single point with band energies (24 atoms, 18 k-points, bands at 9 k-points, spin-polarised): 86 s on 16 vCPUs (Intel Xeon)."]}}